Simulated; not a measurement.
{"formula": "BaSnB12", "space_group": "Fm-3m", "property": "spin–orbit splittings at the band edges", "method": {"name": "r²SCAN with spin–orbit coupling", "program": "dft", "known_error": "In our tests on 11 semiconductors with no atom heavier than tellurium, r²SCAN's split-off energies were typically 5% under the measured ones (in Carrier and Wei, arXiv:cond-mat/0403409), while its gaps are usually too narrow, and its spin splittings have had only one test against measurement (Sakano et al., arXiv:1205.3005)."}, "notes": ["The bands, and so the gap, were made self-consistent with spin–orbit coupling, with no atom moved.", "The crystal has an inversion, which with time reversal keeps every level twofold, so no band's spins are split."], "structure": {"cell": {"a": 8.462}, "sites": [["Ba", "4a", 0, 0, 0], ["Sn", "4b", 0.5, 0.5, 0.5], ["B", "48g", 0.1021, 0.25, 0.25]], "relaxed_in": "r²SCAN", "starting_structure": "a calculated one from the Alexandria database"}, "values": {"r²SCAN_gap_without_the_coupling_eV": 0.5, "r²SCAN_gap_with_the_coupling_eV": 0.51, "valence_top_at": "X", "conduction_bottom_at": "X", "valence_spin_splitting_meV": 0, "valence_spin_splitting_coefficient_α_eV_Å": 0, "conduction_spin_splitting_meV": 0, "conduction_spin_splitting_coefficient_α_eV_Å": 0}, "ground_state": {"method": "r²SCAN", "program": "dft", "energy_above_hull_meV_per_atom": 103, "magnetic_order": "none"}, "notes_on_the_results": {"notes": ["Without the coupling, neither edge is a threefold level that lies clear of the other bands, so no split-off energy is given.", "The remaining notes are on the crystal's structure and ground state.", "At its size, the gap in r²SCAN is typically 20 to 40% too narrow, by our tests, and can be under half the real one."]}, "run_times": {"this_property": ["r²SCAN+SOC single point with band energies (14 atoms, 5×5×5 k-mesh, with a search for the band edges over many further k-points): 7 s on 16 vCPUs (AMD EPYC)."]}}